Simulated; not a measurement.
{"formula": "RbSc(SO4)2", "space_group": "P-3m1", "property": "lattice thermal conductivity", "of": {"temperature_K": 300}, "method": {"name": "harmonic phonons by finite displacements in r²SCAN", "program": "Our DFT code for the forces and phonopy 4.13 for the interpolation, with our own scripts for the force constants and sums", "known_error": "In our tests of r²SCAN, 11 of 136 crystals with a measured structure had an imaginary mode, and in 7 crystals whose lowest mode was at 20i to 73i cm⁻¹, VASP's lay within 9 cm⁻¹ of it."}, "notes": ["The remaining notes are on the crystal's structure and ground state.", "The gap in r²SCAN is typically 20 to 30% too narrow, by our tests."], "caution": "Some of these results are doubtful; see the notes after them.", "structure": {"cell": {"a": 5.261, "c": 7.979}, "sites": [["Rb", "1a", 0, 0, 0], ["Sc", "1b", 0, 0, 0.5], ["S", "2d", "1/3", "2/3", 0.2777], ["O", "2d", "1/3", "2/3", 0.0965], ["O", "6i", 0.1809, 0.8191, 0.343]], "relaxed_in": "r²SCAN", "starting_structure": "a calculated one from the Materials Cloud three-dimensional crystals database, as copied in the data set Massive Atomic Diversity"}, "values": {"conductivity_W_per_m_K": null}, "ground_state": {"method": "r²SCAN", "program": "our DFT code", "energy_above_hull_meV_per_atom": 10, "magnetic_order": "none"}, "notes_on_the_results": {"notes": ["No conductivity was calculated, since the Boltzmann equation needs every phonon to be real.", "There are imaginary modes at 4 of the 4 wavevectors that were calculated. The lowest calculated mode is 81i cm⁻¹ at A. It has 100% of its kinetic energy on O, and moves the atoms mostly perpendicular to c. O moves furthest. So the crystal would distort at 0 K, unless zero-point motion prevents it. Heat can make such a structure stable, which harmonic phonons can't show.", "The remaining notes are on the crystal's structure and ground state.", "The crystal lies 10 meV per atom above another structure of this formula, one from OQMD in space group P-3."]}, "run_times": {"this_property": ["Our DFT code, r²SCAN single point, 13 runs (12 atoms, 72 k-points): 10 to 23 s each on 4 vCPUs (AMD EPYC), summing to 3.9 min.", "Our DFT code, r²SCAN single point, 29 runs (24 atoms, 36 k-points): 7 to 18 s each on 16 vCPUs (AMD EPYC), summing to 4.7 min.", "Our DFT code, r²SCAN DFPT permittivity and Born charges with their ground state (12 atoms, 75 k-points, further k-points of its own for the field's response): 9 s on 16 vCPUs (AMD EPYC).", "phonopy, phonon spectrum and thermal properties from given force constants (12 atoms): 3 s on 4 vCPUs (AMD EPYC).", "phonopy, phonon density of states from given force constants (12 atoms): 2 s on 4 vCPUs (AMD EPYC).", "Together these used 94 vCPU-minutes."]}}